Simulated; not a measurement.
{"formula": "BaAl4Sb2O12", "space_group": "I4/m", "property": "spin–orbit splittings at the band edges", "method": {"name": "r²SCAN with spin–orbit coupling", "program": "dft", "known_error": "In our tests on 11 semiconductors with no atom heavier than tellurium, r²SCAN's split-off energies were typically 5% under the measured ones (in Carrier and Wei, arXiv:cond-mat/0403409), while its gaps are usually too narrow, and its spin splittings have had only one test against measurement (Sakano et al., arXiv:1205.3005)."}, "notes": ["The bands, and so the gap, were made self-consistent with spin–orbit coupling, with no atom moved.", "The crystal has an inversion, which with time reversal keeps every level twofold, so no band's spins are split.", "The remaining notes are on the crystal's structure and ground state.", "The gap in r²SCAN is typically 20 to 30% too narrow, by our tests."], "values": {"r²SCAN_gap_without_the_coupling_eV": 4.38, "r²SCAN_gap_with_the_coupling_eV": 4.39, "valence_top_at": "Γ", "conduction_bottom_at": "Γ", "valence_spin_splitting_meV": 0, "valence_spin_splitting_coefficient_α_eV_Å": 0, "conduction_spin_splitting_meV": 0, "conduction_spin_splitting_coefficient_α_eV_Å": 0}, "structure": {"cell": {"a": 9.88, "c": 8.784}, "sites": [["Ba", "4e", 0, 0, 0.2153], ["Al", "16i", 0.1499, 0.3341, 0.1654], ["Sb", "8h", 0.1628, 0.6495, 0], ["O", "8h", 0.1495, 0.1997, 0], ["O", "8h", 0.1582, 0.4525, 0], ["O", "16i", 0.0382, 0.6688, 0.1743], ["O", "16i", 0.1564, 0.2024, 0.3315]], "relaxed_in": "r²SCAN", "starting_structure": "a calculated one from the Materials Project"}, "ground_state": {"method": "r²SCAN", "program": "dft", "energy_above_hull_meV_per_atom": 0, "magnetic_order": "none"}, "notes_on_the_results": {"notes": ["Without the coupling, neither edge is a threefold level that lies clear of the other bands, so no split-off energy is given."]}, "run_times": {"this_property": ["r²SCAN+SOC single point with band energies (38 atoms, 3×3×3 k-mesh, with a search for the band edges over many further k-points): 24 s on 16 vCPUs (AMD EPYC)."]}}